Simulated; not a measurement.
{"formula": "MgScTiS4", "space_group": "Imma", "property": "a calculation that gave no result", "of": {"calculation": "magnetocrystalline anisotropy", "settings": {"functional": "r2SCAN", "self-consistent": false}}, "method": {"name": "magnetocrystalline anisotropy, for the crystal as relaxed in r²SCAN", "program": "dft"}, "notes": ["The remaining notes are on the crystal's structure and ground state.", "Without a U, r²SCAN can turn an insulating sulfide or selenide with moments into a metal, as r²SCAN did GaV₄S₈ in our tests, though most such metals had no gap in HSE06 either.", "r²SCAN can give a metal moments that are too large, or that the real one lacks, and can choose the wrong order."], "caution": "The crystal's structure or ground state is in some doubt; see the notes after the results.", "structure": {"cell": {"a": 7.374, "b": 7.488, "c": 10.54}, "sites": [["Mg", "4e", 0, 0.25, 0.6259], ["Sc", "4a", 0, 0, 0], ["Ti", "4c", 0.25, 0.25, 0.25], ["S", "8h", 0, 0.0209, 0.2451], ["S", "8i", 0.2382, 0.25, 0.0127]], "relaxed_in": "r²SCAN", "starting_structure": "a calculated one from the Materials Project"}, "ground_state": {"method": "r²SCAN", "program": "dft", "energy_above_hull_meV_per_atom": 44, "magnetic_order": "ferromagnetic", "kind_of_order_is_decided_in_this_method": false}, "notes_on_the_results": {"notes": ["The anisotropy is not settled, since the spins' response to spin–orbit coupling could not be solved.", "The remaining notes are on the crystal's structure and ground state.", "The magnetic order is undecided, since the lowest states are too close to rank with confidence."]}, "run_times": {"this_calculation": ["r²SCAN single point with force-theorem magnetic anisotropy, stopped by an error (14 atoms, 5×5×5 k-mesh, spin-polarised): 32 s on 16 vCPUs (AMD EPYC)."]}}